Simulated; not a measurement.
{"formula": "TiCo3", "space_group": "P6_3/mmc", "property": "optical response and colour of a metal", "method": {"name": "r²SCAN", "program": "dft", "known_error": "In our tests on 21 metals, its reflectance near 633 nm missed the measured one by 4 percentage points in the median, but by 19 to 28 in copper, TiN and AuAl₂, and in an earlier test by 38 in VN."}, "notes": ["The spectrum is that of independent particles, without local fields or spin–orbit coupling. The free electrons' damping isn't calculated, but taken as 0.1 eV. The transitions between bands are smeared by 0.1 eV, and their lifetimes, which would smooth peaks and dips, are left out.", "A reflectance is a flat surface's at normal incidence, and the colour is that of its mirror reflection in daylight. They and ε are means over polarisations. The film is free-standing and has that mean ε, and the sunlight is AM1.5G. The sphere is far smaller than the wavelength, and a value for a range is a mean over photon energy.", "These are the figures of the magnetic order that is given, and can change much with that order. The plasma energy and colour can be far off if the moments are false.", "The lowest plasmon is taken as the first energy at which ε₁ rises through zero with an ε₂ under 2, or under 5 if that zero is sharp. The strongest peak of energy loss can lie far higher. Over 8 eV ε₁ often grazes zero, so the plasmon can be many eV wide, and another zero could have counted. Its energy hasn't been tested against measurement.", "The remaining notes are on the crystal's structure and ground state.", "r²SCAN puts the magnetic metals Cr, Fe and Co too low in energy beside many of their compounds, so one that has been made can seem unstable, most of all where that element is among its competing phases.", "r²SCAN can give a metal moments that are too large, or that the real one lacks, and can choose the wrong order."], "caution": "The crystal's structure or ground state is in some doubt; see the notes after the results.", "structure": {"cell": {"a": 5.036, "c": 4.24}, "sites": [["Ti", "2c", "1/3", "2/3", 0.25], ["Co", "6h", 0.8382, 0.6764, 0.25]], "relaxed_in": "r²SCAN", "starting_structure": "a calculated one from the Open Quantum Materials Database"}, "values": {"unscreened_plasma_energy_of_free_electrons_eV": 4.21, "least_unscreened_plasma_energy_over_polarisations_eV": 3.45, "polarisation_of_plasmon_and_onset": "along c", "lowest_plasmon_eV": 12.2, "interband_onset_eV": null, "reflectance_percent": {"450 nm": 64, "550 nm": 62, "633 nm": 58, "650 nm": 57}, "permittivity_at_633_nm": {"ε1": 15, "ε2": 36}, "interband_ε2": {"0.5 eV": 54, "0.75 eV": 33, "1 eV": 26, "1.25 eV": 32, "1.5 eV": 29, "2 eV": 37, "3 eV": 24, "5 eV": 9.3}, "colour_CIELAB": {"L*": 83, "a*": -2, "b*": -3, "C*": 3}, "sunlight_absorbed_by_an_opaque_piece_percent": 39, "daylight_through_a_10_nm_film_percent": 10, "width_of_hyperbolic_range_eV": 0.0, "absorption_of_a_small_sphere_in_water_um2_per_um3": {"400 to 700 nm": 8.1, "700 to 1350 nm": 3.8}, "mean_interband_ε2_from_800_to_2500_nm": 32}, "ground_state": {"method": "r²SCAN", "program": "dft", "energy_above_hull_meV_per_atom": 97, "magnetic_order": "ferrimagnetic"}, "notes_on_the_results": {"notes": ["The free electrons' plasma energy is 4.21 eV (3.4 across c and 5.4 along c). The plasmon is given for light polarised along c, where the crystal conducts best. That polarisation's ε₁ first rises through zero at 1.11 eV, but with an ε₂ of 23 that is too damped to count as a plasmon. The lowest zero that is sharp, or has little loss, is the plasmon at 12.20 eV.", "Up to 8 eV, the mean ε₂ of the transitions between bands has a local peak of 40 at 2.2 eV. For light polarised along c, the ε₂ of the transitions between bands is already over 1 at 0.3 eV, the lowest energy that is looked at, so no onset is given. A clear window, in which it stays under 1 just above the plasmon, is looked for only where the plasmon lies under 5 eV.", "At 633 nm, depending on the polarisation, it reflects 61% across c and 51% along c, a contrast of 10 points.", "The absorption of a small sphere of it in water has no strong, clear peak between 0.5 and 5 eV, but rises to 51 μm² per μm³ by 5 eV. The sphere's plasmon needs ε₁ near −3.5 and a small ε₂.", "From 0.81 eV to 1.11 eV, ε₁ is negative for one polarisation and positive for another, and that is the widest of several such stretches. But to count as hyperbolic it has to be larger in size than ε₂ in both, and no such range is 0.05 eV wide. Within that stretch it comes nearest at 0.98 eV, where ε is 12 + 30i across c and −10 + 23i along c.", "The remaining notes are on the crystal's structure and ground state.", "Another structure of this formula, a measured one (COD 1523987) in space group Pm-3m, lies 53 meV per atom below the crystal."]}, "run_times": {"this_property": ["r²SCAN single point with independent-particle optics (8 atoms, 1,200 k-points, 139 bands, k·p interpolation between the k-points, spin-polarised): 3.6 min on 4 vCPUs (Intel Xeon)."]}}